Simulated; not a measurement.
{"formula": "NiPd2F9", "space_group": "P321", "property": "phonon spectrum", "method": {"name": "harmonic phonons by finite displacements in r²SCAN+U", "program": "Our DFT code for the forces and phonopy 4.13 for the dynamical matrices, with our own scripts for the force constants, their interpolation and the sums", "known_error": "In our tests of r²SCAN, 11 of 136 crystals with a measured structure had an imaginary mode, and in 7 crystals whose lowest mode was at 20i to 73i cm⁻¹, VASP's lay within 9 cm⁻¹ of it. Those tests had phonopy's usual interpolation, and not this one, which hasn't been tested against measurement. It's least sure for the softest sound waves, which it can make too stiff or too soft, above all in layers, chains or molecules."}, "notes": ["The force constants are from frozen waves at 6 distinct wavevectors, on a superlattice that is at least 9 Å across.", "Its magnetic state has less symmetry than its space group, as has any distortion that comes with it, which can split modes, and where it makes two kinds of one named point, the softer is listed.", "The zone's boundary is listed only where a wave doubles the cell.", "The forces are those of its calculated ferrimagnetic order at 0 K.", "r²SCAN can invent an imaginary mode in a magnetic metal: in our test it gave a stable ferromagnet (hcp Co) a large one, in two programs.", "The k-points can move a metal's low modes far: in our tests a denser mesh raised one by half in one metal, and made a large imaginary one real in another.", "A negative frequency is an imaginary one.", "The remaining notes are on the crystal's structure and ground state.", "r²SCAN+U can choose the wrong magnetic order, or give one to a crystal that really has none."], "caution": "Some of these results are doubtful; see the notes after them.", "values": {"has_imaginary_modes": true, "most_imaginary_frequency_cm-1": -84, "most_imaginary_at": "Γ", "highest_frequency_cm-1": 623, "optical_frequencies_at_gamma_cm-1": [-84, 88, 89, 126, 126, 154, 178, 184, 186, 201, 202, 215, 221, 226, 231, 241, 253, 261, 273, 294, 294, 304, 335, 368, 371, 403, 474, 485, 511, 533, 567, 567, 602], "frequencies_at_zone_boundary_cm-1": {"A": [44, 50, 70, 74, 103, 111, 116, 123, 175, 178, 179, 191, 206, 211, 223, 226, 239, 241, 256, 256, 267, 280, 280, 291, 292, 344, 374, 380, 404, 483, 485, 518, 523, 537, 559, 623], "L": [56, 72, 91, 103, 104, 113, 128, 135, 151, 158, 164, 173, 188, 192, 209, 222, 226, 236, 237, 253, 260, 281, 289, 293, 306, 337, 366, 374, 450, 473, 503, 524, 530, 544, 566, 592], "M": [69, 75, 84, 99, 104, 123, 130, 136, 163, 167, 173, 180, 184, 201, 212, 219, 221, 241, 248, 257, 262, 274, 277, 284, 303, 346, 372, 378, 456, 472, 489, 515, 536, 540, 568, 595]}, "dispersion_cm-1": {"(ζ, 0, 0)": {"ζ = 0": [-84, 0, 0, 0, 88, 89, 126, 126, 154, 178, 184, 186, 201, 202, 215, 221, 226, 231, 241, 253, 261, 273, 294, 294, 304, 335, 368, 371, 403, 474, 485, 511, 533, 567, 567, 602], "ζ = 1/4*": [40, 47, 69, 88, 98, 113, 123, 139, 154, 168, 183, 192, 194, 209, 211, 218, 223, 229, 245, 253, 267, 273, 282, 293, 299, 339, 367, 379, 428, 475, 484, 523, 528, 550, 562, 603], "ζ = 1/2": [69, 75, 84, 99, 104, 123, 130, 136, 163, 167, 173, 180, 184, 201, 212, 219, 221, 241, 248, 257, 262, 274, 277, 284, 303, 346, 372, 378, 456, 472, 489, 515, 536, 540, 568, 595]}, "(ζ, ζ, 0)": {"ζ = 0": [-84, 0, 0, 0, 88, 89, 126, 126, 154, 178, 184, 186, 201, 202, 215, 221, 226, 231, 241, 253, 261, 273, 294, 294, 304, 335, 368, 371, 403, 474, 485, 511, 533, 567, 567, 602], "ζ = 1/3*": [75, 82, 85, 100, 114, 118, 136, 142, 153, 168, 170, 174, 194, 197, 212, 223, 229, 231, 253, 256, 264, 266, 287, 299, 315, 333, 362, 387, 431, 470, 489, 519, 544, 558, 563, 578], "ζ = 1/2": [69, 75, 84, 99, 104, 123, 130, 136, 163, 167, 173, 180, 184, 201, 212, 219, 221, 241, 248, 257, 262, 274, 277, 284, 303, 346, 372, 378, 456, 472, 489, 515, 536, 540, 568, 595]}, "(0, 0, ζ)": {"ζ = 0": [-84, 0, 0, 0, 88, 89, 126, 126, 154, 178, 184, 186, 201, 202, 215, 221, 226, 231, 241, 253, 261, 273, 294, 294, 304, 335, 368, 371, 403, 474, 485, 511, 533, 567, 567, 602], "ζ = 1/4*": [31, 38, 58, 65, 90, 102, 126, 141, 155, 172, 181, 194, 203, 210, 211, 224, 232, 235, 249, 251, 259, 279, 279, 294, 299, 340, 372, 376, 404, 468, 502, 510, 528, 546, 565, 615], "ζ = 1/2": [44, 50, 70, 74, 103, 111, 116, 123, 175, 178, 179, 191, 206, 211, 223, 226, 239, 241, 256, 256, 267, 280, 280, 291, 292, 344, 374, 380, 404, 483, 485, 518, 523, 537, 559, 623]}}, "density_of_states": {"bin_width_cm-1": 40, "percent_of_modes": [1, 6, 10, 9, 11, 13, 12, 8, 3, 6, 2, 4, 4, 7, 4, 1], "percent_imaginary": "<0.1"}, "mean_frequency_cm-1": null, "zero_point_energy_meV_per_atom": null, "vibrational_entropy_J_per_K_mol_atoms": null, "isochoric_heat_capacity_J_per_K_mol_atoms": null}, "structure": {"cell": {"a": 5.001, "c": 7.136}, "sites": [["Ni", "1a", 0, 0, 0], ["Pd", "2d", "1/3", "2/3", 0.3355], ["F", "3f", 0.6404, 0, 0.5], ["F", "6g", 0.0436, 0.3317, 0.1761]], "relaxed_in": "r²SCAN+U (U = 2.4 eV on Ni)", "starting_structure": "a calculated one, made by putting other elements into a structure from the Materials Project or the Crystallography Open Database and relaxing it with the learned potential PET-OMat"}, "ground_state": {"method": "r²SCAN+U", "program": "our DFT code", "energy_above_hull_meV_per_atom": 85, "magnetic_order": "ferrimagnetic"}, "notes_on_the_results": {"notes": ["For the interpolation, each force constant is shared among its pair's periodic images, with weights that fall as the seventh power of their distance, and the shares are then adjusted to meet Born and Huang's conditions of rotational invariance and zero stress. That leaves the modes at the superlattice's own wavevectors as they were calculated.", "With so small a gap the electrons are smeared by 0.15 eV, as a metal's are, which can put some of them across it.", "The band gap in r²SCAN+U is too small for Born charges, so the LO–TO splitting is left out near Γ, and the top of each band of modes may be too low. So may the highest frequency, and any gap between the bands may be too wide or not be real.", "There are imaginary modes at 1 of the 6 wavevectors that were calculated. The lowest calculated mode is 84i cm⁻¹ at Γ. It has 88% of its kinetic energy on F. F moves furthest. So the crystal, as calculated, would distort at 0 K, unless zero-point motion prevents it. Heat can make such a structure stable, which harmonic phonons can't show.", "The sums over the modes don't count as values, since they need every mode to be real. With every imaginary mode taken as a real one of the same size, the sums over the zone give a mean frequency of 276 cm⁻¹, a zero-point energy of 51.2 meV per atom, and at 298 K an entropy of 24.4 and a heat capacity of 21.0 J/(K·mol of atoms). The lowest gap in the spectrum runs from 317 to 330 cm⁻¹.", "It's calculated as a metal, without LO–TO splitting, so if the real crystal has a gap, the top of each band of modes may be too low.", "The dispersion's lines are in the reciprocal axes of the conventional cell, and run from Γ up to the wave that doubles the primitive cell. A point with * is interpolated, which is least sure for the lowest branches, and can make a real mode imaginary, or an imaginary one real. On a superlattice under 10 Å across, a low mode with * can be off by half or more, as one was in our test of HfVGe. The moments make some equivalent directions unlike. Each line is only one of those, and its indices don't say which. Without the LO–TO splitting, its longitudinal modes may be too low at ζ = 0, and any interpolated point is less sure.", "The remaining notes are on the crystal's structure and ground state.", "A distortion to a lower symmetry strains the crystal by up to 1.4% and shifts atoms by up to 0.07 Å, which is averaged out in the structure that is given.", "The crystal has moments on Pd, which has no U, and in our tests on such compounds so narrow a gap in r²SCAN+U was typically a seventh of HSE06's."]}, "run_times": {"this_property": ["Our DFT code, r²SCAN+U single point, 166 runs (spin-polarised): from 59 s (24 atoms, 240 k-points) to 13 min (48 atoms, 120 k-points) on 16 vCPUs, summing to 12 h.", "phonopy, phonon spectrum and thermal properties from given force constants (12 atoms): 2 s on 4 vCPUs (AMD EPYC).", "phonopy, phonon spectrum and thermal properties from given force constants (12 atoms): 6 s on 1 vCPU (Intel Xeon).", "phonopy, phonon density of states from given force constants (12 atoms): 2 s on 1 vCPU (Intel Xeon).", "phonopy, phonon dispersion from given force constants (12 atoms): 1 s on 1 vCPU (Intel Xeon).", "Together these used 195 vCPU-hours."]}}